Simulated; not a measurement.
{"material": "amorphous Bi₆₆Pb₃₄ oxide", "nominal_atomic_percent": {"Bi": 28.33, "O": 57.08, "Pb": 14.59}, "how_its_cells_were_made": "The learned potential PET-MAD-S 1.6 cooled 6 melts of about 99 atoms (starting temperature 3900 to 4400 K) at 87 to 97 K/ps, with its pressure corrected to DFT's, to 45% of their starting temperature, and then to 300 K in a few ps. VASP, in r²SCAN+rVV10 without spin, then relaxed each glass's atoms and volume at 0 K. Springs kept the hot anions from pairing. So fast a quench leaves more disorder than a real glass has, and the composition may really crystallise or unmix.", "cell": "Number 2 of 6. One cell's values scatter about the glass's.", "atoms_in_the_cell": {"Bi": 28, "O": 57, "Pb": 15}, "structure": {"method": "A learned potential's quench, last relaxed in r²SCAN+rVV10 by our DFT code.", "cubic_cell_side_angstrom": 12.791, "positions_angstrom": {"Bi": [[1.49, 0.78, 6.47], [7.55, 0.71, 12.14], [11.31, 4.27, 2.73], [6.97, 5.5, 11.18], [1.16, 2.52, 10.21], [9.99, 4.4, 6.51], [0.11, 1.42, 3.02], [6.09, 9.94, 9.83], [5.22, 7.51, 7.41], [9.37, 8.19, 8.68], [5.36, 1.03, 5.57], [6.28, 4.18, 7.77], [12.07, 6.7, 5.15], [9.52, 9.41, 5.33], [9.76, 10.81, 11.59], [0.05, 10.57, 4.14], [7.7, 12.06, 7.14], [11.59, 0.36, 8.54], [4.69, 0.03, 8.93], [12.3, 8.22, 1.68], [2.67, 8.27, 3.82], [3.68, 12.11, 2.82], [12.77, 9.98, 9.32], [11.25, 2.14, 12.66], [11.87, 5.8, 9.86], [3.6, 4.48, 5.56], [0.74, 4.18, 7.09], [6.17, 9.81, 4.44]], "O": [[12.06, 1.24, 6.62], [0.96, 5.86, 8.87], [5.57, 10.67, 6.22], [3.64, 8.06, 5.98], [9.34, 5.43, 10.76], [8.87, 9.19, 10.44], [2.78, 2.28, 11.74], [0.96, 8.5, 4.99], [9.76, 6.01, 5.18], [10.82, 9.87, 0.35], [3.64, 0.16, 7.01], [11.45, 8.43, 8.82], [5.23, 3.14, 5.74], [3.46, 7.48, 8.61], [4.02, 0.91, 1.35], [11.01, 5.57, 7.94], [7.44, 11.83, 0.8], [10.91, 12.72, 0.11], [1.93, 2.75, 5.8], [11.98, 3.72, 10.24], [9.42, 2.18, 11.63], [9.11, 9.84, 7.39], [9.62, 0.25, 7.44], [11.35, 9.31, 3.19], [12.27, 6.46, 3.04], [11.09, 4.57, 0.65], [1.19, 1.09, 8.53], [12.53, 11.37, 7.81], [7.47, 0.74, 5.4], [3.07, 4.44, 7.6], [5.52, 1.02, 11.55], [5.6, 5.82, 8.96], [7.3, 1.89, 1.05], [8.08, 10.74, 4.56], [11.98, 4.52, 5.43], [4.1, 10.93, 1.2], [0.44, 3.53, 2.61], [1.03, 1.17, 1.17], [0.01, 1.1, 11.14], [1.32, 5.93, 6.0], [4.36, 10.68, 8.83], [5.41, 4.27, 12.23], [11.0, 1.95, 2.3], [6.8, 11.82, 9.33], [7.4, 8.19, 5.45], [5.7, 11.94, 3.39], [6.13, 0.88, 7.59], [10.87, 11.19, 5.07], [7.84, 5.09, 0.37], [7.94, 5.24, 6.99], [3.37, 10.19, 4.14], [11.42, 11.15, 10.36], [7.16, 3.72, 10.1], [12.45, 11.9, 2.43], [5.48, 10.67, 11.63], [1.19, 9.24, 2.4], [5.32, 5.71, 6.27]], "Pb": [[2.71, 2.72, 1.1], [4.76, 2.89, 10.67], [0.29, 12.11, 12.75], [3.2, 5.57, 9.59], [7.49, 6.09, 4.85], [3.77, 12.49, 12.23], [3.38, 10.5, 6.59], [10.31, 11.42, 2.0], [6.12, 10.06, 0.83], [7.61, 0.26, 2.85], [1.61, 7.76, 7.33], [10.27, 0.6, 5.33], [6.36, 3.82, 1.42], [9.74, 6.16, 0.05], [9.4, 3.34, 9.8]]}}, "density": {"method": "The volume that VASP's r²SCAN+rVV10 gave after the learned potential's quench.", "known_error": "It was 4% from the measured density (root mean square) in 45 oxide glasses and dense films.", "g_per_cm3": 7.83}, "thermal_conductivity": {"method": "Calculated by the harmonic theory of Allen and Feldman, in r²SCAN+rVV10 without spin, by our plane-wave PAW DFT code. That relaxed the cell's atoms again at its volume, to 0.003 eV/Å, and found its force constants by perturbation theory, at 500 eV and Γ. They were interpolated to 4×4×4 wavevectors, with the long-ranged forces of the Born charges. A mode's diffusivity sums its couplings to the others by the heat flux, and we gave that sum's delta function a Gaussian's standard deviation of 0.63 meV, which is four spacings of the lower half of the modes. The modes have Bose–Einstein statistics, and the structure is frozen at every temperature. Anharmonicity, the long free paths of sound waves, any electrons' heat and a film's interfaces are left out.", "known_error": "It usually reads low, and it failed its check on films. For about 55 bulk oxide glasses at room temperature, it gave a median 0.8 of the measured value, and 0.65 to 1.1 for eight in ten. About a quarter of those were measured as diffusivities, which we multiplied by our own heat capacities. For 19 oxide and nitride films the median was 0.8 too, but that range was 0.5 to 1.6, and it predicted the changes between one laboratory's films no better than assuming none. In–Zn and In–Ga–Zn oxides read 0.45 to 0.75, and no oxide of Hf or Zr could be checked. Other temperatures are nearly unchecked, and the cold values can be much lower still, as Si₃N₄'s was at 100 K.", "at_300_k_w_per_m_k": 0.37, "along_x_y_and_z_at_300_k_w_per_m_k": [0.45, 0.321, 0.338], "by_temperature_w_per_m_k": {"100 K": 0.213, "150 K": 0.275, "200 K": 0.319, "250 K": 0.349, "300 K": 0.37, "400 K": 0.394, "500 K": 0.406, "600 K": 0.414}}, "dielectric_response": {"method": "Perturbation theory in r²SCAN+rVV10 by our DFT code, on a shifted 2×2×2 mesh, with the ions' part from the harmonic modes at Γ. One soft mode can dominate that part in a cell.", "known_error": "These weren't themselves checked against measurements. In 356 oxide cells both constants were a median 2% above those of a method in VASP, whose static constant erred by about 25% against measured oxides. That one was 1.6 to 1.8 times too high for five of nine films with much La or Zr, and only 0.4 to 0.6 of the four highest measured constants, those of Nb₂O₅, SrTa₂O₆, LaLuO₃ and a bismuth borate.", "electronic_dielectric_constant": 4.89, "static_dielectric_constant": 25.5, "mean_born_charges_e": {"Bi": 3.6, "O": -2.48, "Pb": 2.72}}, "run_times": ["r²SCAN+rVV10 relaxation, perturbation theory with a field and Allen–Feldman sums in our DFT code (100 atoms): 2,311 s on 16 vCPUs (AMD EPYC)."]}